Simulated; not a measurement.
{"formula": "Bi2Ge3O9", "space_group": "P6_3/m", "property": "the elastic constants, and the bulk, shear and Young's moduli, in a hybrid", "method": {"name": "small strains in a hybrid, starting from the crystal as relaxed in r²SCAN0", "program": "dft", "run_in": "r²SCAN0", "as_run": ["The DFT code strained the relaxed crystal in r²SCAN0. Its stresses are corrected for a coarse k-mesh by runs of r²SCAN."], "in_general": "The crystal is strained slightly along each independent direction, in the hybrid that relaxed it and its own magnetic order. Each cell's atoms are relaxed on a coarse k-mesh, and r²SCAN's change of stress on a fine one corrects for that, except in a magnetic or correlated insulator, or where a strain nearly closes r²SCAN's gap. The moduli are Hill's means at 0 K. The DFT code relaxes the crystal and each strained cell's atoms, and gives the stresses. Our own scripts combine them and fit the constants."}, "notes": ["The DFT code strained the relaxed crystal in r²SCAN0. Its stresses are corrected for a coarse k-mesh by runs of r²SCAN."], "structure": {"cell": {"a": 6.992, "c": 9.822}, "sites": [["Bi", "4f", "1/3", "2/3", 0.0246], ["Ge", "6h", 0.2908, 0.0751, 0.25], ["O", "6h", 0.0662, 0.8035, 0.25], ["O", "12i", 0.0834, 0.6546, 0.6033]], "relaxed_in": "r²SCAN0", "starting_structure": "a measured one from the Crystallography Open Database"}, "values": {"bulk_modulus_in_GPa": 49, "shear_modulus_in_GPa": 37, "Young's_modulus_in_GPa": 88}, "notes_on_the_results": {"notes": ["Elastic constants in GPa (atoms relaxed under strains of about 1%, x along a and y in the plane of a and b): C₁₁ = 114, C₁₂ = 12.6, C₁₃ = 28.5, C₃₃ = 75.9, C₄₄ = 30.9.", "A polycrystal, by Hill's mean: bulk modulus 48.8 GPa, shear modulus 36.7 GPa, Young's modulus 88.1 GPa, Poisson's ratio 0.20.", "Held at the hybrid's lattice and not its own, and with its atoms relaxed, r²SCAN gives a bulk modulus of 54.5 GPa and a shear modulus of 35.7 GPa."]}, "run_times": {"this_calculation": ["r²SCAN relaxation in a fixed cell for the elastic constants, 5 runs (28 atoms, 75 k-points): from 12 s to 43 s (both of those: 6 steps) on 16 vCPUs, summing to 2.1 min.", "r²SCAN0 relaxation in a fixed cell for the elastic constants, 4 runs (28 atoms, 2×2×2 k-mesh): from 15 s (3 steps) to 29 s (5 steps) on 16 vCPUs (AMD EPYC), summing to 82 s.", "r²SCAN single point for the elastic constants, 6 runs (28 atoms): from 7 s to 17 s (both of those: 2×2×2 k-mesh) on 4 vCPUs, summing to 67 s.", "r²SCAN single point for the elastic constants, 2 runs (28 atoms, 75 k-points): 9 to 17 s each on 16 vCPUs.", "Together these used 66 vCPU-minutes."]}}